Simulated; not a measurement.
{"series": "(CH3)3CNH2* → CH3C(CH2)(CH3)NH2* + H* on Rh(111)", "what_changes": "the layer that covers the face", "about": "These values are gathered from the members' own records, and the series may have further members that aren't given here. A pair of members is compared in the methods that have both. The methods disagree on it if two put it in opposite orders, each by more than any stated margin, and it's otherwise too close to tell if one is within that margin. Signs are counted likewise. A percentage is null where the mean size is within the margin. Agreement between methods doesn't show that they're right.", "quantities": [{"quantity": "the top above the free molecule, in eV", "methods_and_checks": ["Plane-wave PAW DFT. rev-vdW-DF2 made the structures and vibrations, from starts that learned potentials proposed, and r²SCAN+rVV10, optB88-vdW and RPBE are single points on those structures. optB88-vdW is close kin to rev-vdW-DF2, so their agreement shows little. RPBE has no dispersion, so it binds large fragments too weakly, to the slab and to each other. A star marks what is adsorbed. Energies are electronic, with no zero-point energy unless they say so. PET-MAD ran with D3 dispersion. A covered cell keeps its whole layer, and no barrier to getting through that is counted. Against 15 barriers of small molecules on Ru, Rh, Ir and NiAl, derived from measurements (three are those of functionals that match molecular beams, one of them RPBE), the mean absolute error was 0.41 eV (46% of the mean size) in rev-vdW-DF2, 0.50 (55%) in r²SCAN+rVV10, 0.35 (39%) in optB88-vdW and 0.16 (18%) in RPBE. On average rev-vdW-DF2 put the 7 from the gas 0.56 eV (77%) too low, the 5 splittings on the surface 0.29 eV (31%) too low and the 3 recombinations 0.28 eV (22%) too high. In rev-vdW-DF2, 29 differences between them of over 0.2 eV (0.87 on average) were 58% off, and 86% had the right sign. So rev-vdW-DF2 missed our pass mark (0.2 eV and 25%, with differences under 50% off and 85% right in sign). RPBE met it. Trends between faces are barely tested. No measured case had a halogen, a precursor or a large ligand, or was on Mo or a silicide. That check is of clean faces. Among spectators only two values were checked, water's binding among O on Ru and CO's barrier to burning among O on Rh (with 0.44 of a layer, against the measured 0.5), and the mean absolute error was 0.18 eV (20% of the mean size) in rev-vdW-DF2, 0.33 (37%) in r²SCAN+rVV10, 0.18 (21%) in optB88-vdW and 0.27 (30%) in RPBE. These are too few for a pass."], "members": [{"member": "none", "rev-vdW-DF2": -0.8, "r²SCAN+rVV10": -1.06, "optB88-vdW": -0.75, "RPBE": 0.6}, {"member": "hfac*, 2 in the cell, or 1.3 a nm² (hfac is hexafluoroacetylacetonate, C5HO2F6)", "note": "Its own record lists doubts.", "rev-vdW-DF2": -1.2, "r²SCAN+rVV10": -1.48, "optB88-vdW": -1.24, "RPBE": 0.42}, {"member": "(Cp)*, 3 in the cell, or 1.9 a nm² (Cp is cyclopentadienyl, C5H5)", "note": "Its own record lists doubts.", "rev-vdW-DF2": -0.46, "r²SCAN+rVV10": -0.7, "optB88-vdW": -0.46, "RPBE": 1.19}, {"member": "(EtCp)*, 3 in the cell, or 1.9 a nm² (EtCp is ethylcyclopentadienyl, C7H9)", "note": "Its own record lists doubts.", "rev-vdW-DF2": -0.31, "r²SCAN+rVV10": -0.54, "optB88-vdW": -0.34, "RPBE": 1.37}, {"member": "(MeCp)*, 3 in the cell, or 1.9 a nm² (MeCp is methylcyclopentadienyl, C6H7)", "note": "Its own record lists doubts.", "rev-vdW-DF2": -0.41, "r²SCAN+rVV10": -0.65, "optB88-vdW": -0.43, "RPBE": 1.32}, {"member": "acac*, 3 in the cell, or 1.9 a nm² (acac is acetylacetonate, C5H7O2)", "note": "Its own record lists doubts.", "rev-vdW-DF2": -0.74, "r²SCAN+rVV10": -0.97, "optB88-vdW": -0.71, "RPBE": 1.09}, {"member": "Me-amd*, 4 in the cell, or 2.5 a nm² (Me-amd is N,N'-dimethylacetamidinate, C4H9N2)", "note": "Its own record lists doubts.", "rev-vdW-DF2": -0.35, "r²SCAN+rVV10": -0.66, "optB88-vdW": -0.4, "RPBE": 2.02}, {"member": "CH2CHCH2*, 3 in the cell, or 3.0 a nm²", "note": "Its own record lists doubts.", "rev-vdW-DF2": 0.13, "r²SCAN+rVV10": -0.08, "optB88-vdW": 0.22, "RPBE": 2.4}, {"member": "PF3*, 3 in the cell, or 3.0 a nm²", "note": "Its own record lists doubts.", "rev-vdW-DF2": -0.86, "r²SCAN+rVV10": -1.12, "optB88-vdW": -0.86, "RPBE": 1.03}, {"member": "Cl*, 6 in the cell, or 6.0 a nm²", "note": "Its own record lists doubts.", "rev-vdW-DF2": -0.42, "r²SCAN+rVV10": -0.65, "optB88-vdW": -0.51, "RPBE": 1.28}, {"member": "CO*, 8 in the cell, or 7.9 a nm²", "note": "Its own record lists doubts.", "rev-vdW-DF2": -1.06, "r²SCAN+rVV10": -1.49, "optB88-vdW": -1.06, "RPBE": 1.2}, {"member": "NH*, 8 in the cell, or 7.9 a nm²", "note": "Its own record lists doubts. ", "rev-vdW-DF2": 1.06, "r²SCAN+rVV10": 0.71, "optB88-vdW": 1.13, "RPBE": 3.04}, {"member": "F*, 10 in the cell, or 9.9 a nm²", "note": "Its own record lists doubts.", "rev-vdW-DF2": -1.81, "r²SCAN+rVV10": -2.09, "optB88-vdW": -1.82, "RPBE": 0.13}], "agreement": {"margin": 0.05, "all methods but RPBE": {"on_each_member's_sign": {"agree": 12, "disagree": 1}, "on_each_pair's_order": {"agree": 69, "disagree": 0, "too_close_to_tell": 9}}, "all methods": {"on_each_member's_sign": {"agree": 1, "disagree": 12}, "on_each_pair's_order": {"agree": 63, "disagree": 5, "too_close_to_tell": 10}}, "r²SCAN+rVV10 against rev-vdW-DF2": {"on_each_member's_sign": {"agree": 12, "disagree": 1}, "on_each_pair's_order": {"agree": 70, "disagree": 0, "too_close_to_tell": 8}, "mean_difference": -0.273, "mean_absolute_difference_as_percent_of_the_mean_size": 36.9, "mean_absolute_difference_in_changes_between_members_as_percent_of_their_mean_size": 8.4}, "optB88-vdW against rev-vdW-DF2": {"on_each_member's_sign": {"agree": 13, "disagree": 0}, "on_each_pair's_order": {"agree": 72, "disagree": 0, "too_close_to_tell": 6}, "mean_difference": 0.0, "mean_absolute_difference_as_percent_of_the_mean_size": 5.0, "mean_absolute_difference_in_changes_between_members_as_percent_of_their_mean_size": 7.7}, "RPBE against rev-vdW-DF2": {"on_each_member's_sign": {"agree": 2, "disagree": 11}, "on_each_pair's_order": {"agree": 68, "disagree": 4, "too_close_to_tell": 6}, "mean_difference": 1.87, "mean_absolute_difference_as_percent_of_the_mean_size": 253.1, "mean_absolute_difference_in_changes_between_members_as_percent_of_their_mean_size": 44.2}}}]}